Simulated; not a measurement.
{"formula": "Li2Mn(SO4)2", "space_group": "P2_1/c", "property": "lattice thermal conductivity", "of": {"temperature_K": 600}, "method": {"name": "the phonons' Boltzmann equation with three-phonon, four-phonon and isotope scattering but none by spins, and wave-like tunnelling between branches, on forces from r²SCAN+U", "program": "The DFT code, phono3py 4.13 and FourPhonon 1.3, with our own scripts for the force constants", "known_error": "In our tests near 300 K, some in PBEsol, crystals that were too anharmonic for this method or had imaginary modes came out at 0.3 to 4 times the measured value."}, "notes": ["The crystal is taken as perfectly ordered, and any mixing of its elements on one kind of site, as in a solid solution, would usually lower the conductivity, and greatly if their masses differ widely.", "The forces are those of the antiferromagnetic state that was calculated, at 0 K. Heat that the spins carry is left out, and so is their scattering of phonons. That scattering would lower the lattice's part, above all where the spins are disordered. In our test at 300 K, MnF₂, MnO and MnTe, and NiO and Fe₂O₃ with a U, came out at 0.7 to 1.4 times their measured conductivities, but Cr₂O₃ at 3.4 times.", "An element's sites are numbered in the order in which the structure lists them.", "Wavevectors q are in the reciprocal axes of the conventional cell.", "The remaining notes are on the crystal's structure and ground state.", "In our tests on oxides of divalent Mn or Ni, the gap in r²SCAN with a U was mostly too narrow, by up to 1.8 eV.", "r²SCAN+U can choose the wrong magnetic order, or give one to a crystal that really has none."], "caution": "Some of these results are doubtful; see the notes after them.", "structure": {"cell": {"a": 4.991, "b": 8.321, "c": 8.852, "beta": 121.07}, "sites": [["Li", "4e", 0.0181, 0.1305, 0.6047], ["Mn", "2a", 0, 0, 0], ["S", "4e", 0.3315, 0.6976, 0.2984], ["O", "4e", 0.1768, 0.5857, 0.1494], ["O", "4e", 0.1914, 0.6392, 0.7456], ["O", "4e", 0.2886, 0.6467, 0.4449], ["O", "4e", 0.3295, 0.2037, 0.1372]], "relaxed_in": "r²SCAN+U (U = 1.7 eV on Mn)", "starting_structure": "a calculated one from the Materials Project"}, "values": {"conductivity_W_per_m_K": null}, "ground_state": {"method": "r²SCAN+U", "program": "dft", "energy_above_hull_meV_per_atom": 0, "magnetic_order": "antiferromagnetic"}, "notes_on_the_results": {"notes": ["The conductivity isn't settled, since the calculation gives its phonons a mean width of 8.2% of their frequencies, which is too wide for the method, whose limit is 8%. That width may be the method's error, since the crystal has stiff bonds, with phonons up to 1230 cm⁻¹, and where such bonds swing, as in a molecular ion, this method can overstate four-phonon scattering. Without four-phonon scattering, whose calculated rates are unsure once they are so high, the mean width would be 3.9%. The fitted force constants give no imaginary phonon.", "The solution itself came to 1.36 W/(m K), as a mean over directions. That and the figures below may be far off, and count as no values. In our tests, crystals that were too anharmonic mostly came out at 0.4 to 0.9 times their measured conductivities, but CuI at 4 times. The force constants were fitted to the forces in 70 randomly displaced supercells, with Born charges found by perturbation theory with PBEsol+U, on the crystal as relaxed in that, with a U of 3.9 eV on Mn.", "By direction, the solution came to 1.39 W/(m K) along a, 1.31 along b and 1.40 along c, and its principal values are 1.31, 1.36 and 1.41. The lowest lies along b.", "The heat capacity is 2.94 MJ/(m³ K). In displacements as large as classical thermal motion's, the cubic forces are 19% of the harmonic ones. The strongest bonds set that figure, which says little of a loosely held atom. Over all the modes, most of which carry little heat, the phonons' widths are on average 8.2% of their frequencies, and would be 3.9% without four-phonon scattering. Four-phonon collisions make 38% of the scattering of those that carry the heat.", "Half of the heat is carried by phonons below 53 cm⁻¹, and nine tenths below 170, in a spectrum that reaches 1230 and whose widest gap runs from 659 to 1004. Half is carried by free paths of over 5.8 nm, in modes that hold 0.61% of the heat capacity. Half is carried by phonons that are faster than 2.8 km/s, and half by those that live longer than 1.9 ps. These medians follow whichever modes still carry the heat, so more scattering can raise them.", "By frequency, in steps of 50 cm⁻¹ from zero, the shares of the heat are 46, 34, 7, 5, 2, 0 and 1%, with 5% above 350. By branch, counted from the lowest at each wavevector, the first 6 carry 28, 28, 19, 4, 2 and 2%, and the other 72 together 17%.", "These are the 8 modes with the largest shares of the heat on this mesh of 225 wavevectors, each with its number of equivalent wavevectors, its frequency, speed and lifetime, and their joint share: branch 1 at q = (0, 1/5, 0), ×2, 23 cm⁻¹, 2.7 km/s, 14 ps, 3.0%; branch 3 at q = (0, 0, 1/5), ×2, 43 cm⁻¹, 4.7 km/s, 4.5 ps, 2.9%; branch 1 at q = (0, 0, 1/5), ×2, 24 cm⁻¹, 2.9 km/s, 11 ps, 2.7%; branch 3 at q = (1/9, 0, −1/5), ×2, 44 cm⁻¹, 5.1 km/s, 3.5 ps, 2.6%; branch 1 at q = (1/9, 0, −1/5), ×2, 25 cm⁻¹, 2.8 km/s, 12 ps, 2.5%; branch 3 at q = (1/9, 1/5, −1/5), ×4, 63 cm⁻¹, 5.1 km/s, 2.0 ps, 2.5%; branch 2 at q = (1/9, 0, −1/5), ×2, 27 cm⁻¹, 3.3 km/s, 7.8 ps, 2.4%; branch 3 at q = (0, 1/5, 0), ×2, 40 cm⁻¹, 4.9 km/s, 3.4 ps, 2.3%. The modes nearest Γ also stand for the longer waves that the mesh misses, so their shares, and those of the lowest frequencies, depend on the mesh. The four-phonon rates are sampled at random, so the lifetime and share of a mode that is scattered mostly that way can be far off.", "It would be 43% higher without four-phonon scattering, the same with one isotope of each element, and the same by relaxation times, which treat every collision as resisting the flow. Tunnelling between modes gives 46% of it, or 0.62 W/(m K), which is left out of the shares of the heat above. Our own correction for the longest sound waves, which phono3py's mesh samples poorly, gives 10% of the conductivity. In grains of 100 nm, whose walls scatter every phonon, it is 1.28 W/(m K), or 94% as much. That includes 0.62 W/(m K) of tunnelling, which was calculated again with the walls' scattering added to the modes' widths. Of the heat in those grains, tunnelling aside, half is carried below 57 cm⁻¹ and nine tenths below 179, and the lowest three branches carry 72%. With tunnelling, the conductivity within such a grain is 1.32 W/(m K) along a, 1.24 along b and 1.31 along c. Tunnelling isn't calculated again for the mean values without four-phonon scattering and with one isotope of each element, but is held at 0.62 W/(m K).", "By the fitted force constants, the lowest optical mode at Γ is 66 cm⁻¹, with 61% of its kinetic energy on O (33% on O3 and 21% on O4), 24% on Mn and 14% on S; and the lowest mode of the waves that double the cell, at q = (1/2, 0, 0), is 45 cm⁻¹, moving the atoms mostly along c, with 60% of its kinetic energy on O (25% on O1 and 21% on O3), 23% on S and 11% on Mn. A mode can be low because its atoms are heavy, so these shares needn't show which atom is held most loosely.", "At 600 K its phonons are strongly damped. Heat then also shifts their frequencies, which is left out, and can change the value by a third or more. The widths and the four-phonon share may be too high, and the conductivity too low, since the crystal has stiff bonds, with phonons up to 1230 cm⁻¹, and where such bonds swing, as in a molecular ion, this method can overstate four-phonon scattering.", "A separate calculation of its harmonic spectrum, by frozen waves, found no imaginary mode at its own wavevectors."]}, "run_times": {"this_property": ["Drawing of randomly displaced supercells: 3 s on 4 vCPUs (AMD EPYC).", "r²SCAN+U single point, 74 runs (spin-polarised): from 8 s (78 atoms, 4 k-points) to 52 s (130 atoms, 2×2×2 k-mesh) on 16 vCPUs (AMD EPYC), summing to 24 min.", "PBEsol+U single point, 2 runs (26 atoms, spin-polarised): 9 s (36 k-points) and 18 s (144 k-points) on 16 vCPUs (AMD EPYC).", "PBEsol+U relaxation (26 atoms, 36 k-points, spin-polarised, 6 steps): 17 s on 16 vCPUs (AMD EPYC).", "PBEsol+U single point with band energies, 3 runs (26 atoms, 144 k-points, spin-polarised): from 20 s (bands at 17 k-points) to 44 s (bands at 130 k-points) on 16 vCPUs (AMD EPYC), summing to 98 s.", "PBEsol+U DFPT permittivity and Born charges with their ground state (26 atoms, 36 k-points, further k-points of its own for the field's response, spin-polarised): 42 s on 16 vCPUs (AMD EPYC).", "phono3py and FourPhonon, phonon Boltzmann transport with three-phonon scattering and randomly sampled four-phonon processes, after a fit of force constants to given forces (26 atoms, 225 three-phonon q-points): 9.6 min on 16 vCPUs (AMD EPYC).", "Together these used 9.8 vCPU-hours."]}}